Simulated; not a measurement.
{"material": "amorphous Ti₄₉B₃₁Ta₂₀", "nominal_atomic_percent": {"B": 31.0, "Ta": 20.0, "Ti": 49.0}, "how_its_cells_were_made": "The learned potential PET-MAD-S 1.6 cooled 6 melts of about 100 atoms (starting temperature 3900 to 4500 K) at 110 to 120 K/ps, with its pressure corrected to DFT's, to 45% of their starting temperature, and then to 300 K in a few ps. VASP, in r²SCAN at one k-point, without spin, then relaxed each glass's atoms and volume at 0 K. So fast a quench leaves more disorder than a real glass has, and the composition may really crystallise or unmix.", "cell": "Number 3 of 6. One cell's values scatter about the glass's.", "atoms_in_the_cell": {"B": 30, "Ta": 20, "Ti": 48}, "structure": {"method": "A learned potential's quench, relaxed in r²SCAN by VASP.", "cubic_cell_side_angstrom": 11.083, "positions_angstrom": {"B": [[2.41, 6.18, 4.87], [6.48, 3.72, 0.26], [2.26, 8.07, 0.25], [4.33, 5.37, 1.98], [3.74, 5.77, 6.12], [5.84, 4.57, 8.3], [2.12, 3.23, 3.39], [8.52, 3.3, 9.04], [6.67, 9.28, 7.86], [0.58, 3.57, 6.65], [5.15, 10.69, 2.12], [1.62, 5.17, 9.28], [4.8, 0.86, 10.39], [10.43, 8.97, 8.38], [10.44, 4.9, 6.56], [9.66, 8.91, 0.33], [6.9, 3.89, 9.51], [0.34, 0.84, 9.79], [0.01, 10.69, 8.58], [4.95, 4.16, 0.93], [5.54, 1.03, 6.37], [0.4, 0.25, 2.8], [4.99, 2.41, 5.53], [3.38, 1.5, 0.02], [2.57, 7.64, 3.86], [9.6, 3.14, 3.95], [3.67, 9.83, 7.72], [9.75, 8.57, 5.0], [8.25, 9.58, 1.0], [5.02, 8.84, 7.91]], "Ta": [[9.44, 2.81, 6.42], [5.8, 6.89, 7.24], [6.26, 10.24, 0.09], [10.28, 2.67, 10.76], [1.43, 9.44, 7.45], [8.52, 4.83, 10.95], [0.37, 4.54, 4.54], [2.65, 0.32, 9.15], [1.58, 9.18, 2.2], [0.94, 10.0, 4.69], [4.65, 3.46, 3.36], [9.75, 0.23, 0.79], [8.35, 8.24, 7.01], [3.23, 7.99, 6.22], [9.36, 1.16, 8.69], [3.05, 5.77, 11.03], [3.56, 10.27, 0.53], [4.7, 6.52, 4.12], [5.75, 4.55, 5.88], [9.65, 5.23, 2.5]], "Ti": [[3.32, 0.24, 6.0], [7.29, 1.75, 10.41], [10.63, 7.23, 6.69], [2.81, 3.32, 1.21], [6.53, 8.03, 9.77], [3.84, 2.45, 7.54], [3.65, 8.29, 9.53], [7.65, 0.2, 6.77], [6.75, 2.59, 7.57], [5.76, 5.71, 10.35], [0.75, 1.81, 4.81], [6.68, 5.24, 2.28], [0.27, 7.23, 4.02], [9.54, 0.87, 3.98], [8.14, 2.8, 1.96], [10.09, 10.48, 6.5], [4.32, 7.68, 1.47], [5.44, 0.6, 4.08], [2.81, 0.91, 2.93], [8.09, 5.34, 7.94], [0.86, 1.42, 7.43], [8.55, 5.02, 5.05], [5.43, 11.08, 8.43], [5.33, 1.79, 1.31], [3.77, 5.4, 8.36], [3.94, 9.45, 3.72], [2.18, 5.63, 2.65], [0.06, 7.25, 0.94], [0.15, 2.64, 2.32], [7.26, 2.38, 4.69], [10.6, 4.48, 8.68], [4.68, 3.1, 9.94], [8.17, 7.34, 1.03], [8.52, 9.8, 9.51], [2.89, 3.74, 5.42], [9.76, 9.2, 2.73], [0.45, 4.91, 0.21], [1.83, 3.03, 9.57], [0.58, 9.57, 10.47], [7.86, 7.31, 4.28], [7.92, 9.94, 4.59], [5.6, 9.55, 5.87], [1.18, 7.25, 9.25], [1.35, 0.81, 0.7], [9.57, 7.23, 9.62], [6.5, 8.86, 2.55], [1.54, 5.65, 6.99], [7.47, 0.29, 2.28]]}}, "density": {"method": "The volume that VASP's r²SCAN gave after the learned potential's quench.", "known_error": "Against 31 measured amorphous metals it was 3% high on average, and its root-mean-square error in a change was 9%.", "g_per_cm3": 7.61}, "resistivity": {"method": "Calculated by the Kubo–Greenwood formula, in r²SCAN without spin, by our plane-wave PAW DFT code, at 500 eV on a shifted 3×3×3 mesh. The formula's delta function is broadened to a half-width of 0.1 eV at 1/e of its height. The conductivity is averaged over the axes. The structure is VASP's relaxed one, with no thermal motion, so the temperature enters only by the Fermi function. Spin–orbit coupling, localisation beyond the cell, and a real sample's impurities, voids and surfaces are left out.", "known_error": "It narrowly missed our bar on 93 measured amorphous metals with under 40% of Mn, Fe and Co. It was about 10% low on average, and the root-mean-square error of the logarithm was 26% (32% among films), against 53% for one constant. By a split made afterwards, the 71 that are based on transition metals give 21% against 28%, with 83% of clearly different pairs in the right order, where our bar is 85%. All ten that measure over 300 µΩ cm came out at 0.4 to 0.7 of that. Only one of the 93 held nitrogen, and none was a boride or phosphide of an early transition metal.", "cautions": ["Some of these results are doubtful; see the notes after them."], "at_300_k_microohm_cm": 194.0, "at_other_broadenings_microohm_cm": {"0.05 eV": 203.0, "0.2 eV": 187.0, "0.4 eV": 178.0}, "notes_on_the_results": {"cautions": ["In this cell, the program found no broadening at which the conductivity is level at 300 K.", "Among the checked alloys that were calculated at 100 to 200 µΩ cm, one constant did as well as this method (22%), so a small difference from another such alloy may not be real."]}}, "density_of_states": {"method": "Our sums over the same levels, in r²SCAN without spin, by our plane-wave PAW DFT code, each broadened by exp(−x²/s²) with s = 0.15 eV, and counting both spins.", "known_error": "It wasn't checked against measurements. A measured Sommerfeld coefficient is larger than the bare one, by the electrons' coupling to vibrations and spins.", "at_the_fermi_level_per_ev_and_atom": 0.74}, "run_times": ["r²SCAN ground state and Kubo–Greenwood sums in our DFT code (98 atoms): 178 s on 16 vCPUs (AMD EPYC)."]}